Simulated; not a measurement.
{"formula": "Rb3Rh2H9", "space_group": "P6_3/mmc", "property": "Bader charges", "method": {"name": "r²SCAN, with Bader's analysis of the density", "program": "our DFT code", "known_error": "In our tests on over 100 crystals, our DFT code's and VASP's mean charges of an element differed by 0.01 e in the median, and by about 0.3 e at most, in perchlorates, where our DFT code's match a calculation with all the electrons."}, "notes": ["Sites are numbered by element in the order of the structure's list, and are given only where an element's atoms differ by 0.05 e or more.", "A Bader charge is not an oxidation state: in a salt it's usually smaller, and in an alloy it also counts how the atoms share the space.", "Our own script averages the atoms' charges, and gives any maximum of the density on a bond between two like atoms of a non-metal or metalloid to those atoms.", "The remaining notes are on the crystal's structure and ground state.", "The gap in r²SCAN is typically 20 to 30% too narrow, by our tests."], "values": {"mean_charges_e": {"Rb": 0.82, "Rh": 0.18, "H": -0.32}, "charges_of_unlike_sites_e": {"H1": -0.39, "H2": -0.28}, "mean_basin_volumes_Å3": {"Rb": 29.1, "Rh": 18.9, "H": 10.4}}, "structure": {"cell": {"a": 5.955, "c": 14.841}, "sites": [["Rb", "2b", 0, 0, 0.25], ["Rb", "4f", "1/3", "2/3", 0.0876], ["Rh", "4f", "1/3", "2/3", 0.6652], ["H", "6h", 0.5357, 0.0714, 0.25], ["H", "12k", 0.2164, 0.4328, 0.5955]], "relaxed_in": "r²SCAN", "starting_structure": "a calculated one from the Alexandria database"}, "ground_state": {"method": "r²SCAN", "program": "our DFT code", "energy_above_hull_meV_per_atom": 0, "magnetic_order": "none"}, "notes_on_the_results": {"notes": ["The basins leave out 4% of the cell, where the density is under 0.001 electrons per bohr³."]}, "run_times": {"this_property": ["Our DFT code, r²SCAN single point with Bader charges (28 atoms, 147 k-points): 14 s on 16 vCPUs (Intel Xeon)."]}}